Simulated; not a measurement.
{"material": "amorphous Si₆₁Bi₃₉ oxide", "nominal_atomic_percent": {"Bi": 13.9, "O": 64.35, "Si": 21.75}, "how_its_cells_were_made": "The learned potential PET-MAD-S 1.6 cooled 6 melts of about 101 atoms (starting temperature 3800 to 4200 K) at 84 to 91 K/ps, with its pressure corrected to DFT's, to 45% of their starting temperature, and then to 300 K in a few ps. VASP, in r²SCAN+rVV10 without spin, then relaxed each glass's atoms and volume at 0 K. Springs kept the hot anions from pairing. So fast a quench leaves more disorder than a real glass has, and the composition may really crystallise or unmix.", "cell": "Number 6 of 6. One cell's values scatter about the glass's.", "atoms_in_the_cell": {"Bi": 14, "O": 65, "Si": 22}, "structure": {"method": "A learned potential's quench, last relaxed in r²SCAN+rVV10 by our DFT code.", "cubic_cell_side_angstrom": 11.55, "positions_angstrom": {"Bi": [[8.2, 6.24, 2.52], [11.47, 3.14, 5.51], [7.04, 1.05, 10.16], [1.18, 0.21, 2.86], [7.49, 4.65, 7.8], [0.23, 11.15, 9.34], [2.86, 3.36, 2.9], [8.91, 8.18, 7.37], [10.21, 4.76, 10.54], [4.69, 0.3, 1.82], [5.33, 8.71, 7.99], [6.07, 9.75, 4.64], [5.96, 2.4, 5.1], [6.28, 5.91, 10.85]], "O": [[8.34, 1.74, 3.87], [3.82, 2.52, 4.78], [5.58, 4.98, 8.72], [10.38, 5.15, 1.07], [9.29, 10.82, 2.11], [11.27, 9.18, 8.71], [2.68, 7.59, 10.93], [2.3, 0.0, 5.45], [6.39, 6.58, 3.65], [8.02, 4.87, 10.11], [3.8, 1.23, 6.83], [4.53, 8.7, 3.82], [2.88, 1.33, 2.07], [1.59, 9.27, 6.54], [5.75, 9.12, 10.08], [10.79, 2.79, 11.02], [4.07, 10.05, 6.87], [10.19, 2.24, 2.07], [7.58, 9.11, 3.24], [10.92, 7.37, 10.69], [3.89, 2.91, 8.89], [3.46, 4.83, 7.11], [8.27, 2.19, 8.85], [10.71, 1.2, 4.96], [2.31, 6.81, 5.85], [10.23, 0.39, 8.17], [11.48, 6.56, 3.07], [7.76, 2.51, 1.41], [1.59, 2.04, 4.15], [1.56, 2.47, 6.59], [8.46, 1.21, 6.41], [7.77, 10.17, 11.51], [0.76, 8.5, 0.99], [5.5, 0.0, 3.74], [5.89, 2.66, 7.22], [9.17, 6.79, 4.36], [0.75, 4.08, 2.72], [8.8, 10.85, 4.68], [10.37, 9.06, 3.75], [10.2, 3.0, 7.31], [7.4, 6.79, 7.67], [0.42, 0.8, 0.9], [3.18, 5.31, 9.7], [1.19, 6.87, 8.89], [1.94, 11.23, 8.14], [7.6, 7.53, 11.16], [6.47, 4.52, 5.4], [11.46, 7.57, 5.46], [5.95, 2.6, 11.12], [3.02, 10.36, 2.37], [3.09, 7.71, 1.93], [10.41, 9.83, 11.41], [3.69, 7.57, 8.47], [5.28, 2.5, 2.19], [8.71, 4.23, 3.25], [9.48, 0.66, 11.53], [6.35, 4.75, 1.13], [1.86, 8.68, 4.02], [9.67, 7.95, 1.51], [1.36, 5.92, 0.96], [4.07, 5.28, 4.52], [5.4, 0.67, 8.9], [8.18, 9.21, 9.08], [5.07, 6.74, 6.07], [10.2, 6.82, 8.28]], "Si": [[9.15, 0.85, 4.98], [8.78, 2.77, 2.65], [9.21, 10.7, 0.51], [10.6, 7.47, 4.08], [5.67, 5.79, 4.79], [3.15, 8.88, 3.05], [6.29, 3.13, 1.07], [7.33, 8.96, 10.45], [2.54, 10.58, 6.79], [1.96, 7.42, 0.82], [9.37, 1.68, 7.74], [3.62, 5.95, 5.97], [11.33, 7.63, 9.12], [4.72, 1.82, 8.0], [10.66, 1.68, 0.61], [0.18, 5.36, 1.98], [1.43, 8.11, 5.47], [4.03, 4.48, 8.59], [10.76, 8.34, 0.47], [2.69, 6.86, 9.49], [2.63, 1.64, 5.66], [9.01, 9.85, 3.38]]}}, "density": {"method": "The volume that VASP's r²SCAN+rVV10 gave after the learned potential's quench.", "known_error": "It was 4% from the measured density (root mean square) in 45 oxide glasses and dense films.", "g_per_cm3": 4.94}, "thermal_conductivity": {"method": "Calculated by the harmonic theory of Allen and Feldman, in r²SCAN+rVV10 without spin, by our plane-wave PAW DFT code. That relaxed the cell's atoms again at its volume, to 0.003 eV/Å, and found its force constants by perturbation theory, at 500 eV and Γ. They were interpolated to 4×4×4 wavevectors, with the long-ranged forces of the Born charges. A mode's diffusivity sums its couplings to the others by the heat flux, and we gave that sum's delta function a Gaussian's standard deviation of 1.3 meV, which is four spacings of the lower half of the modes. The modes have Bose–Einstein statistics, and the structure is frozen at every temperature. Anharmonicity, the long free paths of sound waves, any electrons' heat and a film's interfaces are left out.", "known_error": "It usually reads low, and it failed its check on films. For about 55 bulk oxide glasses at room temperature, it gave a median 0.8 of the measured value, and 0.65 to 1.1 for eight in ten. About a quarter of those were measured as diffusivities, which we multiplied by our own heat capacities. For 19 oxide and nitride films the median was 0.8 too, but that range was 0.5 to 1.6, and it predicted the changes between one laboratory's films no better than assuming none. In–Zn and In–Ga–Zn oxides read 0.45 to 0.75, and no oxide of Hf or Zr could be checked. Other temperatures are nearly unchecked, and the cold values can be much lower still, as Si₃N₄'s was at 100 K.", "at_300_k_w_per_m_k": 0.44, "along_x_y_and_z_at_300_k_w_per_m_k": [0.451, 0.465, 0.404], "by_temperature_w_per_m_k": {"100 K": 0.248, "150 K": 0.321, "200 K": 0.373, "250 K": 0.411, "300 K": 0.44, "400 K": 0.481, "500 K": 0.507, "600 K": 0.525}}, "dielectric_response": {"method": "Perturbation theory in r²SCAN+rVV10 by our DFT code, on a shifted 2×2×2 mesh, with the ions' part from the harmonic modes at Γ. One soft mode can dominate that part in a cell.", "known_error": "These weren't themselves checked against measurements. In 356 oxide cells both constants were a median 2% above those of a method in VASP, whose static constant erred by about 25% against measured oxides. That one was 1.6 to 1.8 times too high for five of nine films with much La or Zr, and only 0.4 to 0.6 of the four highest measured constants, those of Nb₂O₅, SrTa₂O₆, LaLuO₃ and a bismuth borate.", "electronic_dielectric_constant": 3.16, "static_dielectric_constant": 9.56, "mean_born_charges_e": {"Bi": 3.51, "O": -1.9, "Si": 3.39}}, "run_times": ["r²SCAN+rVV10 relaxation, perturbation theory with a field and Allen–Feldman sums in our DFT code (101 atoms): 638 s on 16 vCPUs (AMD EPYC)."]}